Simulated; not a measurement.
{"formula": "Li2TlVSe4", "space_group": "I-42m", "property": "band gap", "method": {"name": "HSE06, without phonons or spin–orbit coupling, but for the values that name the coupling", "program": "dft", "known_error": "We have no test on such crystals, and in our tests on other compounds of early transition metals HSE06 was usually wider than the measured gap, mostly an edge of absorption, by 0.4 to 1.0 eV."}, "notes": ["The change that spin–orbit coupling makes to the gap is from HSE06 made self-consistent with it.", "Coordinates of k are in the reciprocal axes of the conventional cell."], "values": {"band_gap_eV": 1.45, "gap_type": "direct", "valence_top_at": "zone-boundary point k = (0.5, 0, 0.5)", "conduction_bottom_at": "zone-boundary point k = (0.5, 0, 0.5)", "least_direct_gap_eV": 1.45, "band_gap_with_spin_orbit_eV": 1.42, "least_direct_gap_with_spin_orbit_eV": 1.42}, "structure": {"cell": {"a": 6.881, "c": 8.407}, "sites": [["Li", "4d", 0, 0.5, 0.25], ["Tl", "2a", 0, 0, 0], ["V", "2b", 0, 0, 0.5], ["Se", "8i", 0.1905, 0.1905, 0.3425]], "relaxed_in": "r²SCAN+rVV10", "starting_structure": "a calculated one from the Alexandria database"}, "ground_state": {"method": "r²SCAN+rVV10", "program": "dft", "energy_above_hull_meV_per_atom": 62, "band_gap_eV": 0.84, "band_gap_with_spin_orbit_eV": 0.83, "magnetic_order": "none"}, "run_times": {"this_property": ["HSE06 single point with band energies, 2 runs (8 atoms): 9 s (16 k-points, bands at 1 k-point) and 49 s (5×5×5 k-mesh, bands at 4 k-points) on 16 vCPUs (Intel Xeon).", "HSE06+SOC single point with band energies (8 atoms, 16 k-points, bands at 1 k-point): 56 s on 16 vCPUs (Intel Xeon).", "Together these used 30 vCPU-minutes."]}}